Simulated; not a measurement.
{"formula": "Sc4RuAl", "space_group": "C2/c", "property": "Bader charges", "method": {"name": "r²SCAN, with Bader's analysis of the density", "program": "our DFT code", "known_error": "In our tests on over 100 crystals, our DFT code's and VASP's mean charges of an element differed by 0.01 e in the median, and by about 0.3 e at most, in perchlorates, where our DFT code's match a calculation with all the electrons."}, "notes": ["Sites are numbered by element in the order of the structure's list, and are given only where an element's atoms differ by 0.05 e or more.", "A Bader charge is not an oxidation state: in a salt it's usually smaller, and in an alloy it also counts how the atoms share the space.", "Our own script averages the atoms' charges, and gives any maximum of the density on a bond between two like atoms of a non-metal or metalloid to those atoms.", "Electrons between the atoms, as in an electride, count as an atom's unless the density has a maximum there."], "caution": "The crystal's structure or ground state is in some doubt; see the notes after the results.", "structure": {"cell": {"a": 8.015, "b": 11.871, "c": 5.755, "beta": 107.47}, "sites": [["Sc", "8f", 0.1076, 0.1703, 0.0473], ["Sc", "8f", 0.2112, 0.4199, 0.3926], ["Ru", "4e", 0, 0.0021, 0.25], ["Al", "4e", 0, 0.6256, 0.25]], "relaxed_in": "r²SCAN", "starting_structure": "a guess, made by putting other elements into a known structure and scaling its cell"}, "values": {"mean_charges_e": {"Sc": 1.23, "Ru": -2.58, "Al": -2.32}, "charges_of_unlike_sites_e": {"Sc1": 1.16, "Sc2": 1.3}, "mean_basin_volumes_Å3": {"Sc": 15.1, "Ru": 30.4, "Al": 39.8}}, "ground_state": {"method": "r²SCAN", "program": "our DFT code", "energy_above_hull_meV_per_atom": 100, "magnetic_order": "none"}, "notes_on_the_results": {"notes": ["The remaining notes are on the crystal's structure and ground state.", "Another structure of this formula, one from Alexandria in space group F-43m, lies 72 meV per atom below the crystal."]}, "run_times": {"this_property": ["Our DFT code, r²SCAN single point with Bader charges (12 atoms, 392 k-points): 18 s on 16 vCPUs (AMD EPYC)."]}}